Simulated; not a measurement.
{"formula": "SrPt5Ge3", "space_group": "Cmcm", "property": "optical response and colour of a metal", "method": {"name": "r²SCAN", "program": "dft", "known_error": "In our tests on 21 metals, its reflectance near 633 nm missed the measured one by 4 percentage points in the median, but by 19 to 28 in copper, TiN and AuAl₂, and in an earlier test by 38 in VN."}, "notes": ["The spectrum is that of independent particles, without local fields or spin–orbit coupling. The free electrons' damping isn't calculated, but taken as 0.1 eV. The transitions between bands are smeared by 0.1 eV, and their lifetimes, which would smooth peaks and dips, are left out.", "A reflectance is a flat surface's at normal incidence, and the colour is that of its mirror reflection in daylight. They and ε are means over polarisations. The film is free-standing and has that mean ε, and the sunlight is AM1.5G. The sphere is far smaller than the wavelength, and a value for a range is a mean over photon energy.", "The lowest plasmon is taken as the first energy at which ε₁ rises through zero with an ε₂ under 2, or under 5 if that zero is sharp. The strongest peak of energy loss can lie far higher. Over 8 eV ε₁ often grazes zero, so the plasmon can be many eV wide, and another zero could have counted. Its energy hasn't been tested against measurement."], "caution": "The crystal's structure or ground state is in some doubt; see the notes after the results.", "structure": {"cell": {"a": 3.99, "b": 12.901, "c": 12.927}, "sites": [["Sr", "4c", 0, 0.1556, 0.25], ["Pt", "4a", 0, 0, 0], ["Pt", "8f", 0, 0.2031, 0.576], ["Pt", "8f", 0, 0.4506, 0.1446], ["Ge", "4c", 0, 0.8861, 0.25], ["Ge", "8f", 0, 0.3826, 0.5409]], "relaxed_in": "r²SCAN", "starting_structure": "a calculated one from the Alexandria database"}, "values": {"unscreened_plasma_energy_of_free_electrons_eV": 3.15, "least_unscreened_plasma_energy_over_polarisations_eV": 2.4, "polarisation_of_plasmon_and_onset": "along a", "lowest_plasmon_eV": 14.2, "interband_onset_eV": null, "reflectance_percent": {"450 nm": 47, "550 nm": 50, "633 nm": 53, "650 nm": 53}, "permittivity_at_633_nm": {"ε1": -0.19, "ε2": 18}, "interband_ε2": {"0.5 eV": 48, "0.75 eV": 37, "1 eV": 29, "1.25 eV": 24, "1.5 eV": 24, "2 eV": 18, "3 eV": 12, "5 eV": 6.9}, "plasmonic_quality_−ε1/ε2_at_633_nm": 0.01, "colour_CIELAB": {"L*": 76, "a*": 1, "b*": 3, "C*": 4}, "sunlight_absorbed_by_an_opaque_piece_percent": 46, "daylight_through_a_10_nm_film_percent": 27, "width_of_hyperbolic_range_eV": 0.0, "absorption_of_a_small_sphere_in_water_um2_per_um3": {"400 to 700 nm": 17, "700 to 1350 nm": 5.6}, "mean_interband_ε2_from_800_to_2500_nm": 31}, "ground_state": {"method": "r²SCAN", "program": "dft", "energy_above_hull_meV_per_atom": 8, "magnetic_order": "none"}, "notes_on_the_results": {"notes": ["The free electrons' plasma energy is 3.15 eV (3.6 along a, 2.4 along b and 3.3 along c). The plasmon is given for light polarised along a, where the crystal conducts best. That polarisation's ε₁ first rises through zero at 1.49 eV, but with an ε₂ of 18 that is too damped to count as a plasmon. The lowest zero that is sharp, or has little loss, is the plasmon at 14.20 eV.", "For light polarised along a, the ε₂ of the transitions between bands is already over 1 at 0.3 eV, the lowest energy that is looked at, so no onset is given. A clear window, in which it stays under 1 just above the plasmon, is looked for only where the plasmon lies under 5 eV.", "At 633 nm, by axis, ε is 0.58 + 18i along a, −3.6 + 20i along b and 2.5 + 18i along c. Depending on the polarisation, it reflects 52% along a, 57% along b and 49% along c, a contrast of 8 points.", "The absorption of a small sphere of it in water has no strong, clear peak between 0.5 and 5 eV, but rises to 53 μm² per μm³ by 5 eV. The sphere's plasmon needs ε₁ near −3.5 and a small ε₂.", "From 2.57 eV to 3.91 eV, ε₁ is negative for one polarisation and positive for another, and that is the widest of several such stretches. But to count as hyperbolic it has to be larger in size than ε₂ in both, and no such range is 0.05 eV wide. Within that stretch it comes nearest at 3.27 eV, where ε is −1.0 + 9.5i along a, −2.4 + 11i along b and 2.4 + 12i along c.", "The remaining notes are on the crystal's structure and ground state.", "The crystal lies 8 meV per atom above another structure of this formula, one built by analogy with a form of CePt₅Ge₃, in space group Pnma."]}, "run_times": {"this_property": ["r²SCAN single point with independent-particle optics (18 atoms, 192 k-points, 301 bands, k·p interpolation between the k-points): 2.3 min on 16 vCPUs (AMD EPYC)."]}}